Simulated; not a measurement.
{"formula": "Ba4Bi2O", "space_group": "I4mm", "property": "point defect", "of": {"defect": "Co on Ba's site", "site": ["Ba", "4b", 0, 0.5, 0.1632]}, "method": {"name": "r²SCAN+rVV10 supercell at one k-point, searched from several starting structures in PBEsol, corrected for its size, and set against HSE06's band edges", "program": "VASP 6.6.1, with our DFT code for the band edges and the permittivity, and pydefect 0.10.1 for the correction", "known_error": "Twenty-nine levels of Ti to Cu, nearly all in tetrahedral semiconductors, were 0.2 eV from measured ones on average, but both in gaps of over 3.5 eV were 0.8 too high; formation energies were 0.5 eV off for Schottky and Frenkel pairs, nearly all in halides, and a like calculation of neutral oxygen vacancies was 0.8 eV off."}, "notes": ["Charges from +3 to −3 were calculated, in a supercell of 56 atoms whose images lie 10.5 Å apart. There, at one mean-value k-point, away from Γ, VASP relaxed 44 defect structures with PBEsol, and then, with r²SCAN+rVV10, the best at each charge that the defect held. A relaxation stops, often at its first step in the second functional, once it is predicted to gain under 4 meV more in the first or 8 meV in the second, and that gain is counted. One that runs out of steps may have up to 50 meV left. The size correction (after Kumagai and Oba) uses a static permittivity of 19 to 24 by axis. Of three sites it is on the one that is lowest at a charge of +1, by 0.69 and 0.81 eV in PBEsol. Its other charges were started only there, and on another site its levels may differ.", "Only the nearest neighbours are listed, so longer bonds may be left out.", "The remaining notes are on the crystal's structure and ground state.", "The ground state's two gaps alone don't show whether spin–orbit coupling has inverted the bands.", "Without spin–orbit coupling, the gap in r²SCAN+rVV10 of a compound of Pb, Bi or Po can be far wider than the real one, as it is in PbTe and Bi₂Te₃.", "With spin–orbit coupling a gap in r²SCAN+rVV10 is usually too narrow, unless the bands are inverted, so it needn't be nearer the real one than the gap without."], "caution": "Some of these results are doubtful; see the notes after them.", "values": {"stable_charges": null, "transition_levels": null, "formation_energy_with_fermi_level_at_valence_band_top_eV": null, "formation_energy_with_fermi_level_in_mid_gap_eV": null}, "structure": {"cell": {"a": 5.26, "c": 18.766}, "sites": [["Ba", "2a", 0, 0, 0], ["Ba", "2a", 0, 0, 0.3436], ["Ba", "4b", 0, 0.5, 0.1632], ["Bi", "2a", 0, 0, 0.5276], ["Bi", "2a", 0, 0, 0.8023], ["O", "2a", 0, 0, 0.144]], "relaxed_in": "r²SCAN+rVV10", "starting_structure": "a calculated one from the Materials Project"}, "ground_state": {"method": "r²SCAN+rVV10", "program": "our DFT code", "energy_above_hull_meV_per_atom": 0, "magnetic_order": "none"}, "notes_on_the_results": {"notes": ["The band edges are HSE06's, by our DFT code, 1.1 eV apart. Aligned by the mean electrostatic potential, HSE06's valence-band top lies 0.18 eV below r²SCAN+rVV10's, and its conduction-band bottom 0.12 eV above r²SCAN+rVV10's, whose gap is 0.78 eV with the supercell's settings. These values leave out spin–orbit coupling, which narrows the ground state's gap by 0.52 eV. Unless it is said below, a deep level stays put while those edges move, so its depth changes by that edge's shift.", "The defect's levels aren't settled, since at a charge of −1 a run didn't finish or didn't settle.", "The study goes on without counting those runs of the defect, so none of the numbers below is settled. As the Fermi level rises through the gap, the defect's charge goes from 0 to −1. (0/−1) lies 0.39 eV above the valence-band top and 0.68 eV below the conduction-band bottom.", "At a charge of 0, with three unpaired electrons and 86% of the atoms' spin on one Co, it has 1 O at 1.85 Å and 2 Bi at 2.76 Å, where Ba had 2 O at 2.65 Å and 4 Bi at 3.66 to 3.71 Å (of which 2 Bi are now 4.96 Å away and 1 O is now 3.77 Å away), and lies 1.6 Å off the site. At a charge of −1, with two unpaired electrons and 95% of the atoms' spin on one Co, it has 1 O at 1.92 Å and 2 Bi at 2.91 Å, where Ba had 2 O at 2.65 Å and 4 Bi at 3.66 to 3.71 Å (of which 2 Bi are now 4.80 Å away and 1 O is now 3.66 Å away), and lies 1.4 Å off the site.", "Formation energy, not settled: 1.98 eV with the Fermi level in mid-gap (2.13 eV at the valence-band top and 1.45 eV at the conduction-band bottom), under the conditions of growth that favour the defect most, with chemical potentials, counted from the elements at 0 K, of 0.00 eV for Co and −1.82 eV for Ba, in equilibrium with elemental Co, solid Ba₁₁Bi₁₀ (structure by analogy) and solid Ba₂BiO from our own calculations.", "At a charge of 0 the defect can capture an electron from the conduction-band bottom, which frees 0.68 eV. Its luminescence isn't settled, since its levels aren't, so these numbers are only for information. The atoms then move, by 4.4 amu^½ Å in mass-weighted distance, and give 0.33 eV to phonons, so the emission peaks at 0.36 eV. Of that relaxation, 0.08 eV is the correction for the cell's size, mostly for the ions' polarisation beyond it. The motion and its forces are only those within the cell. By the forces that set off that motion, the phonons' mean energy is 30 meV, and so the Huang–Rhys factor is 11. That makes the band 0.23 eV wide at half its height in the cold, and 0.32 eV at 300 K. The two states' parabolas cross 0.10 eV up, which is the classical barrier to capture without light. Any error in HSE06's gap passes into these energies.", "At a charge of −1 at least one starting structure didn't settle, or rearranged the whole cell, and is left out. Where Co has a partly filled d or f shell, its levels are less sure, since r²SCAN misplaces such a shell."]}, "run_times": {"this_property": ["Our DFT code, r²SCAN single point, 2 runs (7 atoms): 6 s (36 k-points) and 18 s (147 k-points) on 4 vCPUs (Intel Xeon).", "Our DFT code, r²SCAN single point with band energies, 2 runs (7 atoms, 100 k-points): 8 s (bands at 3 k-points) and 15 s (bands at 59 k-points) on 4 vCPUs.", "Our DFT code, HSE06 single point with band energies (7 atoms, 75 k-points, bands at 1 k-point): 65 s on 16 vCPUs (AMD EPYC).", "Our DFT code, r²SCAN single point with band energies (7 atoms, 64 k-points, bands at 4 k-points): 9 s on 4 vCPUs (AMD EPYC).", "Our DFT code, r²SCAN DFPT Γ-point phonons, permittivity and Born charges with their ground state (7 atoms, 100 k-points, 600-point k-mesh for the density and further k-points of its own for the field's response): 52 s on 16 vCPUs (AMD EPYC).", "pydefect, finite-size charge corrections, 44 runs: 2 to 4 s each on 4 vCPUs, summing to 1.8 min.", "Its runs, timed or not, include those on the perfect crystal, and any on an element, but not those behind its hull of competing phases."]}}